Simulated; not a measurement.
{"formula": "Ag2Te2O7", "space_group": "Imma", "property": "surface energy and work function", "of": {"face": "(1 0 1)", "terminations": ["half a plane of O, with 2 O at 0.30 Å and 2 O at 0.77 Å beneath it as cut", "half a plane of O, with O at 0.34 Å beneath it as cut"]}, "method": {"name": "r²SCAN on a slab", "program": "dft", "known_error": "In our r²SCAN tests, work functions were 0.2 eV too low on average and up to 0.7 (37 faces of 16 crystals), and five elements' mean surface energies within 21% of measurement; compounds' are untested."}, "notes": ["The surface stress is rough: in our test on one face of a metal, it went from 0.8 to 1.9 N/m with the mesh and the thickness.", "The cut leaves half of one plane on each side, and a face that ends in a whole plane can have very different values.", "The cut breaks 18.6 Ag–O (2.31 to 2.81 Å) and 5.6 Te–O (1.92 to 2.00 Å) bonds per nm², for the two new faces together.", "The slab's two sides differ, so its energy and stress are their means, and any pair of numbers is in the order of the terminations.", "The slab is bare and stoichiometric. A learned potential (PET-OMat) chose its cut and starting positions, from which r²SCAN relaxed it, with its middle held. A reconstruction may have been missed, and no other thickness was tried.", "The values leave out spin–orbit coupling.", "The remaining notes are on the crystal's structure and ground state.", "r²SCAN puts Cu's and Ag's filled d levels too high, so such a compound's gap is typically 0.8 to 1.5 eV too narrow, and can close."], "caution": "Some of these results are doubtful; see the notes after them.", "structure": {"cell": {"a": 7.299, "b": 10.229, "c": 7.578}, "sites": [["Ag", "4a", 0, 0, 0], ["Ag", "4c", 0.25, 0.25, 0.25], ["Te", "4b", 0, 0, 0.5], ["Te", "4d", 0.25, 0.25, 0.75], ["O", "4e", 0, 0.25, 0.8394], ["O", "8h", 0, 0.0837, 0.2826], ["O", "16j", 0.2023, 0.1205, 0.5731]], "relaxed_in": "r²SCAN", "starting_structure": "a calculated one from the Materials Project", "slab": {"atoms": 88, "thickness_A": 10.5, "surface_cell": {"a": 10.23, "b": 10.52, "gamma": 90.0}}}, "values": {"mean_surface_energy_J_per_m2": 1.0, "work_function_eV": [6.95, 5.88], "mean_tensile_surface_stress_averaged_over_directions_N_per_m": 0.4, "outer_atoms_move_out_from_slab_middle_A": [{"O": -0.29}, {"O": 0.02}]}, "ground_state": {"method": "r²SCAN", "program": "dft", "energy_above_hull_meV_per_atom": 0, "magnetic_order": "none"}, "notes_on_the_results": {"notes": ["Relaxing forms new Ag–O bonds of 2.05 Å in place of severed ones.", "It moves Ag atoms by up to 1.9 Å, so the values are of a face that has rearranged, and may no longer end as it was cut.", "Another cut of this face gives 1.03 J/m², as the mean of its two sides.", "The remaining notes are on the crystal's structure and ground state.", "Spin–orbit coupling takes the ground state's density of states at the Fermi level from 0.09 to 0.04 per eV per atom."]}, "run_times": {"this_property": ["The learned potential PET-OMat, first guess at the structure, which DFT may not use (22 atoms): 9 s on 4 vCPUs (AMD EPYC).", "The learned potential PET-OMat, screening and relaxations of candidate slabs, 3 runs (at most 112 atoms): from 5.3 min (1 face) to 17 min (13 faces) on 16 vCPUs (AMD EPYC), summing to 31 min.", "r²SCAN relaxation in a fixed cell, 7 runs (cell with vacuum): from 1.8 min (44 atoms, 25 k-points, 7 steps) to 10 min (88 atoms, 15 k-points, 13 steps) on 16 vCPUs (Intel Xeon), summing to 41 min.", "r²SCAN single point, 13 runs: from 24 s (22 atoms, 704 k-points) to 10 min (88 atoms, 40 k-points, cell with vacuum) on 16 vCPUs, summing to 52 min.", "Together these used 33 vCPU-hours.", "These runs were for 7 cuts of its faces together."]}}